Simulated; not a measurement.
{"property": "migration barrier of a dopant or an impurity", "host": "GeO2", "host_structure": "α-quartz", "guest": "Ca", "defect": "interstitial Ca", "charge": 2, "unpaired_electrons": 0, "choice_of_charge": "Only this charge was tried. It needn't be the stable one at a given Fermi level.", "definition": "The highest point of the lowest path that was found on which the guest can travel without end in at least one direction, counted from the defect's lowest form (a form is a relaxed local minimum), at a fixed charge and spin. As for diffusion in equilibrium, the path needn't pass through that form, though a guest that starts there has to get out of it first. The guest may take a host atom's site while that atom stays beside it (within 3.3 Å for the lowest form, unless the path has a lower one, and about 4.7 Å on the way, or 0.3 Å more in the larger cell). It leaves out the energy to form the defect, and any trapping at others.", "method": "Plane-wave PAW DFT in our DFT code, on the host's r²SCAN lattice, with the supercell fixed and all atoms free. Forms were relaxed from many starts and joined by climbing-image elastic bands, in r²SCAN at 420 eV, in 72 sites with one mean-value k-point. The search then went on from its low forms and hops in 243 sites with the Γ point. In all it took 68 relaxations and 25 bands in r²SCAN. r²SCAN's barrier is from single points on the deciding structures, at 520 eV with one mean-value k-point. HSE06's adds to each of those the change from r²SCAN to HSE06 in the 72-site cell, where both relaxed the forms and the bands. HSE06 had no search of its own. The barrier has no spin polarisation. Single points at 420 eV, with the searches' k-points, then tested the lowest form and the highest saddle against r²SCAN's triplet and, if that lay under 2.5 eV above, against a start with opposite spins. Warnings about magnetism can come from those. A charged cell has a uniform background, and no correction, which would nearly cancel in a barrier. There is no zero-point, thermal, spin–orbit or added dispersion term.", "known_errors": "Against measured barriers of interstitials, r²SCAN missed 13 in covalent semiconductors, mostly silicon, by 0.11 eV on average (at worst 0.75 too low); 5 of H, Li and He in TiO₂, SnO₂ and In₂O₃ by 0.42 eV on average (at worst 1.15 too low); and 10 loosely measured ones, most in nitrides, by 0.43 eV on average (at worst 1.15 too low). HSE06 did about as well. None was of a halogen or in HfO₂, ZrO₂ or Al₂O₃, and a measured barrier can include trapping or be along a harder direction. The search can miss a lower form or path. A second one, with other random starts and twice the effort, moved 3 of 97 barriers by over 0.1 eV. VASP, on the same structures, came within 0.02 eV of 18 r²SCAN barriers of closed-shell defects in hosts with a gap, on average, and 0.11 at worst.", "migration_barrier_eV": {"r2SCAN": 0.34, "HSE06": 0.32}, "r2SCAN_barrier_is_for_travel": "along [0 0 1]", "directions": {"about": "These are r²SCAN's as relaxed, and those by extent count from form A. Directions and planes are in the conventional cell, and stand for their equivalents, which together may span more dimensions than one path does. All but the lowest had a lighter search, and so are upper bounds.", "r2SCAN_barriers_by_extent_of_travel_eV": {"along [0 0 1]": 0.34, "in all three dimensions": 1.76}}, "path": {"about": "Structures and energies here are r²SCAN's as relaxed, before the final single points, and energies count from form A. A letter stands for all of a form's copies by symmetry, and a hop may be taken either way. Up to five of the lowest forms are listed, with those on the path. Other atoms than those named may lie well off their sites.", "forms": {"A": {"r2SCAN_energy_eV": 0.0, "is": "Ca between the sites. Nearest to the guest are 2 O at 2.22 Å and 4 O at 2.44 to 2.55 Å."}}, "hops": [{"hop": 1, "between": ["A", "A"], "largest_moves": "Ca by 2.4 Å", "r2SCAN_energies_along_it_eV": [0.0, 0.05, 0.21, 0.34, 0.21, 0.05, 0.0], "is_the_highest": true}], "a_sequence_of_hops_that_repeats": [1], "at_the_highest_saddle": "Nearest to the guest are 4 O at 2.20 to 2.27 Å."}, "r2SCAN_as_relaxed_by_sites_in_the_supercell_eV": {"72": 0.32, "243": 0.34, "72, for the larger cell's form and saddle": 0.32}, "structures": {"about": "The cells are the host's r²SCAN ones. The atoms are those within 4.5 Å of the guest, in Å from it, as r²SCAN relaxed them. The saddle needn't lie beside the lowest form.", "space_group": "P3_121 (152)", "conventional_cell_ang": [[4.986, 0.0, 0.0], [-2.493, 4.318, 0.0], [0.0, 0.0, 5.677]], "supercell_ang": [[-7.48, 12.955, 0.0], [-7.48, -12.955, 0.0], [0.0, 8.637, 17.032]], "lowest_form": ["Ca 0.00 0.00 0.00", "O 2.05 0.78 0.37", "O -1.70 -1.38 -0.37", "O -1.31 -0.28 2.05", "O 0.89 1.00 -2.05", "O -0.57 2.11 1.31", "O -1.54 1.55 -1.31", "O 1.65 -1.72 1.42", "O 0.66 -2.29 -1.42", "Ge -2.67 -0.83 1.03", "Ge 2.06 1.90 -1.03", "Ge -0.74 1.22 2.85", "Ge -0.69 1.25 -2.85", "Ge 2.97 -0.62 0.98", "Ge -0.95 -2.88 -0.98", "O -1.24 -0.30 -3.39", "O 0.88 0.92 3.39", "O -3.56 0.52 0.43", "O 1.33 3.35 -0.43", "Ge -3.28 1.59 -0.94", "Ge 0.26 3.63 0.94", "O -0.97 -3.86 0.44", "O 3.83 -1.09 -0.44", "Ge 1.75 -2.91 2.76", "Ge 1.65 -2.97 -2.76"], "highest_saddle": ["Ca 0.00 0.00 0.00", "O 0.10 2.12 0.58", "O -2.02 0.81 -0.47", "O 1.25 -1.41 -1.26", "O 0.35 -1.84 1.28", "O 1.04 1.12 -2.34", "Ge -1.58 2.46 0.06", "O 2.87 0.49 -0.38", "Ge 2.27 -0.08 -1.93", "Ge 1.37 -2.66 0.03", "O -1.76 -0.44 2.41", "Ge -1.30 -2.08 1.98", "O -2.12 -2.47 0.49", "Ge 1.14 2.58 1.97", "O 0.95 1.25 3.09", "O -1.76 -0.34 -3.00", "Ge -2.98 0.15 -1.85", "O 3.00 -0.43 2.36", "O -1.36 -2.95 -2.28", "O -1.63 3.36 -1.39", "O -2.34 2.94 1.52", "O 2.97 -2.77 0.63", "O 2.75 2.74 1.38", "Ge 3.64 2.02 0.05", "O 0.67 -4.11 -0.53", "Ge 2.03 0.03 3.76", "O -3.95 -1.15 -1.27", "Ge -1.26 -1.89 -3.67", "Ge -3.81 -2.30 0.05", "Ge 1.17 2.31 -3.68"]}, "warnings_in_any_run_including_those_set_aside": {"cutoff_below_recommended": "The cutoff of 420 eV is below the recommended 500 eV.", "neb_end_point": "The last end point is at least 0.783 eV higher than another geometry on the same side of the energy maximum, so the barrier from this end point is underestimated.", "lost_moment": "An atom or the cell lost its initial magnetic moment."}, "run_times": ["a first look at one charge, with several r²SCAN relaxations side by side, in our DFT code (73 atoms): 144 s on 16 vCPUs (AMD EPYC).", "a stretch of the search, which is many r²SCAN relaxations and elastic bands, in our DFT code, 2 runs (73 to 244 atoms): 1,620 to 1,764 s each on 16 vCPUs (AMD EPYC).", "r²SCAN single point, in our DFT code, 2 runs (73 atoms): 15 to 17 s each on 16 vCPUs (AMD EPYC).", "r²SCAN single point, at the higher cutoff and on the finer mesh, in our DFT code, 2 runs (244 atoms): 66 to 74 s each on 16 vCPUs (AMD EPYC).", "relaxations in r²SCAN and then in HSE06, in our DFT code (73 atoms): 62 s on 16 vCPUs (AMD EPYC).", "elastic bands in r²SCAN and then in HSE06, with their ends' relaxations, in our DFT code (73 atoms): 239 s on 16 vCPUs (AMD EPYC).", "HSE06 single point, in our DFT code (73 atoms): 53 s on 16 vCPUs (AMD EPYC).", "r²SCAN single points that test a closed shell against spin-polarised states, in our DFT code, 3 runs (73 to 244 atoms): 50 to 175 s each on 16 vCPUs (AMD EPYC)."]}